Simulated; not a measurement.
{"material": "amorphous SiO₂/largely crystalline HfO₂ with an oxide layer of 50% Ba and 50% Y", "family": "dipole layers between amorphous silica and largely crystalline hafnia", "design": {"dopant": "Y", "codopant": "Ba", "share": 50}, "added_cations_1e14_per_cm2": {"Ba": 3.63, "Y": 3.63}, "method": "Learned potentials made this structure. NEP89 quenched the two films, and PET-MAD relaxed them, and then, with every mass set to 25 u, melted the middle of the stack at 5000 K, held it at 3200 K for 4.5 ps, cooled it to 1400 K in 9 ps and then to 100 K, and relaxed it. r²SCAN at 500 eV (PAW, Γ point, dipole correction) then relaxed it for up to 12 steps, towards 0.12 eV/Å. Atoms tagged 0 stayed where the potentials put them, and those tagged 2 moved as one body. The undoped stacks' and crystalline oxides' values were calculated beforehand in the DFT code, with the same PAW files. A threshold shift is the vacuum step of a blank, which is the same stack with a layer of HfO₂, less this stack's.", "check_against_measurements": "This method missed its check: for six elements, differences between mean shifts were 0.32 V off, where 0.25 was allowed and predicting no change gives 0.44. That supports a large change's direction, and not its size. The other quantities are unchecked. No measured shift was compared for Ba. Measured with Y alone, in other stacks: −0.14 V for 0.1 nm of its oxide, and −0.22 V for 0.7 nm (Zheng et al., IEEE Transactions on Electron Devices, 2022).", "limits": "There is no silicon channel, gate metal or fixed charge, and the layer was put at the interface by hand. The potentials have no explicit long-range electrostatics. PET-MAD's energies favour large dipoles more than r²SCAN's do, so it probably exaggerates differences between layers. The slab's free faces can set its gap. The melt's height is fixed by an assumed volume for each oxide, which the added thickness mostly repeats.", "note": "This is one small glass. Its step scatters from glass to glass by 0.6 to 1.2 V, depending on the layer, so only the mean of many is a prediction. A state's shares are as the DFT code divides it among the atoms, and another division would give other shares.", "zero_of_the_shifts": "The blank only adds HfO₂ to HfO₂, which should shift nothing, yet its vacuum step lies 0.26 ± 0.05 V from that of the stack with no layer, for an unknown cause. So the zero of these shifts is unsure by about that much, and those from the blank were mostly more negative than the measured ones.", "threshold_shift_of_all_cells_V": {"mean": -1.091, "standard_error": 0.063, "cells": 128, "mean_from_the_stack_with_no_layer": -0.827}, "r2SCAN": {"vacuum_step_hafnia_less_silica_eV": -0.713, "slab_gap_eV": 3.978, "highest_filled_state_shares": {"Si": 0.04, "O": 0.95, "Hf": 0.0, "Y": 0.01, "Ba": 0.01}, "lowest_empty_state_shares": {"Si": 0.0, "O": 0.4, "Hf": 0.6, "Y": 0.0, "Ba": 0.0}, "threshold_shift_V": -1.592, "largest_force_left_eV_per_angstrom": 0.109, "dopants": {"Ba": {"effective_coordination_number": 5.49, "oxygen_bond_angstrom": 2.676, "share_of_its_oxygens_on_Si": 0.64, "share_of_its_oxygens_on_Hf": 0.44}, "Y": {"effective_coordination_number": 5.62, "oxygen_bond_angstrom": 2.275, "share_of_its_oxygens_on_Si": 0.63, "share_of_its_oxygens_on_Hf": 0.47}}, "Si_O_Si_bridges": 39, "oxygens_on_one_Si": 18, "O_O_bonds": 0}, "structure_from_the_learned_potentials": {"cell_angstrom": [10.5, 10.5, 30.0], "elements": "Si O Si Si Si O O Si O O Si O O O O O Si O Si O O O O Si O Si Si O O O O Si O O O Si Si Si O O O Si Si Si Si O Si O O O O O O Si O O Si O O O O O O O O O Si O O Si O O Hf Hf O O O O Hf O Hf O O O O O O O Hf O O O O Hf Hf O O O Hf Hf O O Hf Hf O O O Hf O O O O O O O Hf Hf O Hf O O O O O O O O Hf O Hf O Hf Hf O O Hf O Hf O Hf O Hf Hf O Y O O O O Y Ba O Y O O O Ba Y O Ba Ba O", "tags": "000101000001100001110101011000110100001110110110101011000011010011101011212221211122111211212222122122212211221122212211112211121211211221221111111111111111111111", "positions_angstrom": [[4.517, 4.554, 6.436], [3.075, 4.313, 7.129], [4.161, 9.939, 6.453], [7.322, 7.682, 12.273], [8.043, 7.101, 6.519], [4.272, 0.606, 10.464], [4.951, 3.144, 5.779], [3.866, 0.668, 8.934], [1.1, 3.578, 8.796], [8.564, 9.489, 8.884], [5.426, 1.963, 6.796], [7.826, 0.029, 11.394], [0.506, 3.134, 13.317], [9.339, 2.092, 8.524], [1.422, 2.11, 6.689], [8.844, 5.83, 5.922], [1.598, 0.598, 7.269], [5.85, 7.932, 11.594], [5.002, 1.53, 11.656], [8.422, 8.022, 11.133], [9.036, 8.365, 6.581], [4.993, 5.496, 12.255], [6.899, 2.22, 7.362], [10.142, 6.448, 15.718], [2.257, 0.732, 8.748], [4.887, 6.72, 11.202], [8.778, 9.507, 10.517], [7.51, 6.721, 8.016], [4.508, 1.939, 8.15], [8.569, 0.456, 6.627], [2.336, 2.868, 18.881], [3.844, 0.314, 16.141], [5.689, 4.797, 7.543], [5.437, 5.842, 14.844], [2.621, 10.382, 6.234], [6.006, 6.187, 8.315], [9.541, 4.578, 6.638], [8.461, 1.982, 7.143], [3.308, 7.004, 11.118], [5.469, 6.044, 9.824], [10.273, 9.931, 10.976], [9.264, 9.726, 7.417], [6.098, 5.331, 13.488], [0.581, 9.369, 12.285], [1.624, 3.633, 7.243], [8.044, 0.597, 14.111], [7.183, 10.43, 12.924], [5.227, 0.574, 5.981], [7.332, 8.851, 13.424], [0.638, 4.596, 6.378], [6.372, 3.789, 13.729], [5.017, 7.252, 7.594], [9.02, 7.506, 15.191], [2.196, 6.931, 12.386], [9.304, 4.631, 8.271], [4.519, 5.859, 5.445], [5.155, 7.275, 5.968], [0.322, 10.137, 7.462], [3.73, 2.215, 12.412], [1.808, 5.329, 12.418], [6.736, 7.377, 5.584], [2.602, 3.891, 14.531], [4.384, 8.617, 5.546], [4.37, 9.854, 8.092], [0.916, 7.274, 16.299], [9.862, 3.587, 10.685], [1.285, 4.486, 13.769], [8.979, 3.137, 6.121], [0.958, 7.839, 11.859], [10.008, 3.449, 9.156], [5.706, 0.513, 12.741], [10.252, 9.375, 13.709], [3.72, 2.905, 23.035], [1.878, 6.744, 20.433], [8.963, 1.494, 22.55], [3.722, 1.532, 24.509], [1.972, 4.022, 22.733], [3.64, 8.011, 20.93], [0.221, 2.908, 23.03], [5.755, 5.348, 19.078], [5.495, 1.456, 20.461], [4.975, 1.457, 15.865], [5.468, 1.494, 22.549], [3.717, 6.792, 24.48], [1.993, 7.987, 18.778], [0.236, 7.995, 20.891], [7.224, 2.45, 20.962], [1.975, 9.279, 22.721], [5.313, 6.803, 20.341], [9.168, 7.744, 18.676], [7.22, 4.353, 24.554], [0.416, 5.497, 20.103], [3.716, 4.35, 24.555], [0.223, 8.162, 23.001], [5.468, 5.5, 24.119], [8.968, 4.02, 22.738], [6.664, 0.197, 19.415], [3.726, 9.588, 24.539], [8.973, 0.238, 24.127], [0.172, 9.146, 18.48], [5.468, 4.02, 22.743], [0.222, 4.353, 24.548], [7.223, 8.159, 23.005], [4.053, 4.003, 18.946], [0.219, 6.792, 24.473], [5.466, 6.747, 22.527], [3.829, 2.806, 20.945], [9.175, 6.588, 20.357], [5.477, 9.277, 22.724], [1.972, 6.752, 22.523], [3.784, 0.297, 20.625], [5.332, 2.46, 18.766], [7.217, 1.534, 24.511], [0.224, 9.59, 24.539], [0.222, 1.534, 24.5], [7.326, 8.833, 18.586], [3.724, 8.16, 23.003], [7.217, 6.793, 24.482], [7.431, 5.345, 17.645], [3.506, 5.584, 20.161], [8.4, 5.094, 19.357], [1.53, 10.486, 19.314], [8.964, 6.749, 22.524], [7.227, 9.589, 24.544], [7.573, 9.914, 16.863], [6.874, 7.227, 17.409], [9.21, 10.114, 19.473], [1.972, 5.5, 24.112], [9.286, 5.464, 16.705], [7.217, 2.906, 23.036], [0.164, 2.308, 20.738], [8.83, 9.445, 15.274], [8.97, 5.5, 24.114], [5.212, 8.323, 18.989], [7.238, 7.655, 20.662], [5.475, 0.238, 24.128], [1.976, 1.496, 22.548], [8.86, 1.447, 20.212], [8.972, 9.277, 22.722], [1.975, 0.238, 24.125], [8.682, 2.198, 18.436], [2.097, 1.635, 20.377], [3.431, 9.404, 19.293], [3.902, 9.367, 15.424], [2.1, 1.72, 13.669], [2.354, 0.803, 15.629], [3.922, 10.476, 17.732], [1.845, 10.232, 12.77], [5.884, 2.647, 10.986], [6.813, 1.615, 17.366], [3.453, 3.936, 10.507], [7.395, 6.197, 12.895], [4.759, 3.672, 15.405], [10.379, 9.752, 16.573], [3.771, 4.581, 17.131], [6.671, 3.742, 16.728], [8.405, 2.93, 12.437], [1.72, 9.019, 15.015], [2.658, 7.435, 13.814], [0.162, 3.819, 18.083], [4.229, 7.103, 16.539], [0.243, 5.442, 14.56]]}, "structure_after_r2SCAN": {"cell_angstrom": [10.5, 10.5, 30.0], "elements": "Si O Si Si Si O O Si O O Si O O O O O Si O Si O O O O Si O Si Si O O O O Si O O O Si Si Si O O O Si Si Si Si O Si O O O O O O Si O O Si O O O O O O O O O Si O O Si O O Hf Hf O O O O Hf O Hf O O O O O O O Hf O O O O Hf Hf O O O Hf Hf O O Hf Hf O O O Hf O O O O O O O Hf Hf O Hf O O O O O O O O Hf O Hf O Hf Hf O O Hf O Hf O Hf O Hf Hf O Y O O O O Y Ba O Y O O O Ba Y O Ba Ba O", "tags": "000101000001100001110101011000110100001110110110101011000011010011101011212221211122111211212222122122212211221122212211112211121211211221221111111111111111111111", "positions_angstrom": [[4.517, 4.554, 6.436], [3.075, 4.313, 7.129], [4.161, 9.939, 6.453], [7.337, 7.673, 12.234], [8.043, 7.101, 6.519], [4.293, 0.574, 10.454], [4.951, 3.144, 5.779], [3.866, 0.668, 8.934], [1.1, 3.578, 8.796], [8.564, 9.489, 8.884], [5.426, 1.963, 6.796], [7.856, 0.018, 11.395], [0.52, 3.152, 13.385], [9.339, 2.092, 8.524], [1.422, 2.11, 6.689], [8.844, 5.83, 5.922], [1.598, 0.598, 7.269], [5.87, 7.937, 11.548], [5.018, 1.514, 11.63], [8.452, 8.017, 11.113], [9.036, 8.365, 6.581], [4.989, 5.516, 12.244], [6.899, 2.22, 7.362], [10.197, 6.423, 15.734], [2.257, 0.732, 8.748], [4.899, 6.726, 11.181], [8.797, 9.504, 10.506], [7.51, 6.721, 8.016], [4.508, 1.939, 8.15], [8.569, 0.456, 6.627], [2.466, 2.655, 18.759], [3.942, 0.197, 16.024], [5.689, 4.797, 7.543], [5.533, 5.774, 14.815], [2.621, 10.382, 6.234], [6.006, 6.187, 8.315], [9.541, 4.578, 6.638], [8.461, 1.982, 7.143], [3.322, 6.992, 11.06], [5.488, 6.026, 9.821], [10.305, 9.931, 10.904], [9.264, 9.726, 7.417], [6.13, 5.297, 13.426], [0.608, 9.348, 12.207], [1.624, 3.633, 7.243], [8.062, 0.578, 14.106], [7.199, 10.416, 12.919], [5.227, 0.574, 5.981], [7.328, 8.829, 13.397], [0.638, 4.596, 6.378], [6.382, 3.746, 13.606], [5.017, 7.252, 7.594], [9.075, 7.446, 15.156], [2.195, 6.899, 12.309], [9.304, 4.631, 8.271], [4.519, 5.859, 5.445], [5.155, 7.275, 5.968], [0.322, 10.137, 7.462], [3.74, 2.201, 12.368], [1.819, 5.295, 12.349], [6.736, 7.377, 5.584], [2.692, 3.876, 14.458], [4.384, 8.617, 5.546], [4.37, 9.854, 8.092], [0.886, 7.334, 16.405], [9.857, 3.595, 10.684], [1.361, 4.497, 13.753], [8.979, 3.137, 6.121], [0.988, 7.827, 11.75], [10.008, 3.449, 9.156], [5.729, 0.508, 12.719], [10.251, 9.313, 13.598], [3.861, 2.65, 22.918], [2.026, 6.524, 20.318], [9.104, 1.239, 22.433], [3.863, 1.277, 24.392], [2.114, 3.767, 22.616], [3.778, 7.805, 20.816], [0.362, 2.653, 22.913], [5.903, 5.147, 18.994], [5.631, 1.285, 20.351], [5.053, 1.356, 15.768], [5.61, 1.239, 22.432], [3.859, 6.537, 24.363], [2.178, 7.751, 18.662], [0.391, 7.752, 20.782], [7.364, 2.25, 20.846], [2.116, 9.024, 22.604], [5.468, 6.616, 20.237], [9.34, 7.509, 18.554], [7.362, 4.098, 24.436], [0.577, 5.281, 19.932], [3.858, 4.095, 24.438], [0.365, 7.907, 22.884], [5.61, 5.245, 24.002], [9.11, 3.764, 22.621], [6.851, 0.027, 19.363], [3.867, 9.333, 24.422], [9.114, -0.017, 24.01], [0.349, 8.866, 18.252], [5.609, 3.765, 22.626], [0.364, 4.098, 24.431], [7.364, 7.904, 22.888], [4.165, 3.819, 18.861], [0.361, 6.537, 24.356], [5.607, 6.492, 22.41], [3.957, 2.598, 20.824], [9.336, 6.363, 20.24], [5.619, 9.022, 22.607], [2.114, 6.497, 22.406], [3.925, 0.102, 20.489], [5.459, 2.285, 18.645], [7.359, 1.279, 24.394], [0.366, 9.335, 24.422], [0.364, 1.278, 24.383], [7.51, 8.663, 18.52], [3.866, 7.905, 22.886], [7.359, 6.538, 24.365], [7.536, 5.167, 17.575], [3.669, 5.378, 20.088], [8.546, 4.875, 19.25], [1.67, 10.244, 19.157], [9.106, 6.494, 22.407], [7.368, 9.334, 24.427], [7.621, 9.755, 16.781], [7.023, 7.05, 17.344], [9.337, 9.855, 19.262], [2.113, 5.245, 23.995], [9.402, 5.333, 16.63], [7.359, 2.651, 22.919], [0.281, 2.028, 20.586], [8.886, 9.389, 15.215], [9.111, 5.245, 23.997], [5.387, 8.164, 18.926], [7.402, 7.443, 20.561], [5.617, -0.017, 24.011], [2.117, 1.241, 22.431], [8.954, 1.171, 20.071], [9.114, 9.022, 22.605], [2.117, -0.017, 24.008], [8.784, 1.973, 18.323], [2.212, 1.399, 20.238], [3.573, 9.196, 19.19], [3.964, 9.298, 15.212], [2.129, 1.716, 13.652], [2.44, 0.733, 15.573], [4.069, 10.22, 17.577], [1.854, 10.222, 12.728], [5.884, 2.626, 10.93], [6.916, 1.455, 17.238], [3.511, 3.94, 10.472], [7.412, 6.18, 12.828], [4.857, 3.588, 15.352], [10.456, 9.731, 16.429], [3.897, 4.504, 17.073], [6.808, 3.584, 16.58], [8.46, 2.89, 12.463], [1.773, 9.006, 14.906], [2.658, 7.392, 13.738], [0.256, 3.566, 17.962], [4.392, 7.086, 16.487], [0.426, 5.538, 14.557]]}, "run_times": ["melt and quench of 2 cells with the learned potential PET-MAD, 64 runs (162 atoms): 2,029 to 4,530 s each on 4 vCPUs (AMD EPYC, Intel Xeon).", "r²SCAN relaxation, 128 runs (162 atoms): 105 to 1,453 s each on 16 vCPUs (AMD EPYC, Intel Xeon).", "HSE06 single point, 4 runs (162 atoms): 361 to 460 s each on 16 vCPUs (AMD EPYC)."]}